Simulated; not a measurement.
{"formula": "LaCoRhSn2", "space_group": "P4/nmm", "property": "magnetocrystalline anisotropy and orbital moments", "method": {"name": "r²SCAN with spin–orbit coupling, in the projected form, by second variation, summed by tetrahedra", "program": "dft", "known_error": "On 20 ferromagnetic metals in our tests, given their measured structures and orders, it had the measured easy direction for 16 and the anisotropy constant within a factor of two for 10, but another order can reverse its sign. r²SCAN has no unique form for spins that can tilt. On 60 random magnets with small cells, in the DFT code but with smearing, older PAW data and coarser k-meshes, the spin–orbit part in its multicollinear form, which we trust less, differed from the projected form's by a median of 21%, and had the other sign for 6. In the projected form, second variation came within 10% of self-consistent runs for 56 of the 58 of those that had both."}, "notes": ["In the calculated order, spins are opposed in half of the Co–Co pairs at 4.19 Å and in all at 4.46 Å. The real crystal's pattern can be another.", "The anisotropy is for 0 K, and includes the dipolar energy. We haven't tested the orbital moments against measurements.", "The remaining notes are on the crystal's structure and ground state.", "r²SCAN puts the magnetic metals Cr, Fe and Co too low in energy beside many of their compounds, so one that has been made can seem unstable, most of all where that element is among its competing phases.", "r²SCAN can give a metal moments that are too large, or that the real one lacks, and can choose the wrong order."], "caution": "The crystal's structure or ground state is in some doubt; see the notes after the results.", "structure": {"origin_choice": 2, "cell": {"a": 4.46, "c": 10.595}, "sites": [["La", "2c", 0.25, 0.25, 0.2539], ["Co", "2c", 0.25, 0.25, 0.6303], ["Rh", "2a", 0.75, 0.25, 0], ["Sn", "2b", 0.75, 0.25, 0.5], ["Sn", "2c", 0.25, 0.25, 0.8683]], "relaxed_in": "r²SCAN", "starting_structure": "a calculated one from the Open Quantum Materials Database"}, "values": {"anisotropy_constant_MJ_per_m3": -0.57, "anisotropy_energy_meV_per_magnetic_atom": -0.38, "easy_plane_at_right_angles_to": "c", "direction_is_clear_of_the_k_point_error": true, "orbital_moments_μB": {"spins along c": {"Co": 0.091}, "spins along [1 −1 0]": {"Co": 0.104}}}, "ground_state": {"method": "r²SCAN", "program": "dft", "energy_above_hull_meV_per_atom": 124, "magnetic_order": "antiferromagnetic"}, "notes_on_the_results": {"notes": ["Spin–orbit coupling is added to the collinear state by second variation. In r²SCAN the spin moments within atomic spheres are Co ±1.32 μB.", "The spins lie in the plane at right angles to c. Along c they cost 0.377 meV per magnetic atom more, so K = −0.57 MJ/m³, to within about 0.04 from the k-points and how they are summed. The order has less symmetry than the crystal, and these directions are for one of its domains.", "In meV per magnetic atom, the energy along [1 −1 0] less that along c is made of −0.394 from spin–orbit coupling in second variation with smearing, +0.014 from removing the smearing and +0.003 from the dipolar fields between the atoms (without a sample's shape). Half the change in each element's spin–orbit energy is La +0.022, Co −0.184, Rh +0.006, Sn −0.222. That splits what two elements cause together equally between them, and would add up to the first part if second order were exact.", "Orbital moments are means over a site's atoms, projected on orthogonalised (Löwdin) atomic orbitals, in second variation, and positive where parallel to the atom's spin.", "The dipolar part is summed over the spin density of the run without spin–orbit coupling. It leaves out each atom's field on itself, taking an atom to be all the points that lie nearest to it. With touching spheres as the atoms, it would be +0.004 meV per magnetic atom, in place of +0.003.", "In its projected form, r²SCAN sees the spin density only along the direction that is being tested, so a tilt of the spins away from that direction has no exchange field.", "The finest k-mesh has 864 points. The directions' energies are summed on it by tetrahedra, which have no smearing but converge more slowly with the k-mesh. The density, the spin and orbital moments and the elements' shares have a Gaussian smearing of 0.1 eV. The PAW data and the cutoff, of 561 eV, are the defaults of the DFT code.", "The remaining notes are on the crystal's structure and ground state.", "In its magnetic order, a distortion strains the crystal by up to 0.5%, which is averaged out in the structure that is given."]}, "run_times": {"this_property": ["r²SCAN single point (20 atoms, 108 k-points, spin-polarised): 64 s on 8 vCPUs (Intel Xeon).", "NumPy and SciPy, dipolar sum over the spin density: 14 s on 8 vCPUs (Intel Xeon).", "r²SCAN single point with force-theorem magnetic anisotropy, continued from the converged state (20 atoms, 108 k-points, 864-point k-mesh for the non-self-consistent bands, spin-polarised): 8.6 min on 8 vCPUs (Intel Xeon).", "Together these used 79 vCPU-minutes."]}}